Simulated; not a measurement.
{"formula": "AgAsSe", "space_group": "P2_1", "property": "electric field gradients and quadrupole couplings", "method": {"name": "r²SCAN", "program": "dft", "known_error": "In our tests on 74 crystals, 83 quadrupole couplings of various elements lay typically 10% from the measured ones, and within 25% four times in five, though small ones can be far off."}, "notes": ["The gradients are for atoms at rest. Vzz is the tensor's principal value of largest size. A coupling is the size of eQVzz/h, for the isotope's tabulated quadrupole moment Q (Stone, IAEA, INDC(NDS)-0833, 2021).", "The remaining notes are on the crystal's structure and ground state.", "r²SCAN puts Cu's and Ag's filled d levels too high, so such a compound's gap is typically 0.6 to 1.1 eV too narrow, and can close."], "caution": "Some of these results are doubtful; see the notes after them.", "values": {"sites": {"Ag": {"Vzz_1e21_V_per_m2": -10.2, "asymmetry": 0.87}, "As": {"Vzz_1e21_V_per_m2": -14.5, "asymmetry": 0.96, "Vzz_axis": "at 70° to its shortest bond (to Se)", "isotope": "75As", "quadrupole_coupling_size_MHz": 109, "highest_NQR_line_MHz": 62.4}, "Se": {"Vzz_1e21_V_per_m2": 30.2, "asymmetry": 0.98}}}, "structure": {"cell": {"a": 4.782, "b": 3.822, "c": 7.853, "beta": 90.83}, "sites": [["Ag", "2a", 0.1452, 0, 0.3898], ["As", "2a", 0.329, 0.1382, 0.9854], ["Se", "2a", 0.3526, 0.2912, 0.6868]], "relaxed_in": "r²SCAN", "starting_structure": "a calculated one from the Alexandria database"}, "ground_state": {"method": "r²SCAN", "program": "dft", "energy_above_hull_meV_per_atom": 84, "magnetic_order": "none"}, "notes_on_the_results": {"notes": ["By Löwdin's projections, As's p orbital along the axis of Vzz holds 1.20 electrons, and the two across it 0.94 each on average. These counts move charge from anions to cations, so they compare only between sites with like neighbours, and to about 0.03 electron. In our tests such counts followed large changes of a gradient, but not always those of about 10%.", "At Ag and Se, a coarser mesh of k-points may change the gradient by up to a quarter, or by 0.04 × 10²¹ V/m² where it is small.", "Where the asymmetry is near 1, Vzz's sign and axis say little.", "The remaining notes are on the crystal's structure and ground state.", "Another structure of this formula, one from the Materials Project in space group Pnma, lies 53 meV per atom below the crystal."]}, "run_times": {"this_property": ["r²SCAN single point with electric field gradients, 2 runs (6 atoms): 21 s (1,232 k-points) and 44 s (2,816 k-points) on 16 vCPUs (AMD EPYC).", "r²SCAN single point (6 atoms, 630 k-points): 86 s on 4 vCPUs (AMD EPYC).", "Together these used 23 vCPU-minutes."]}}